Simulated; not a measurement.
{"formula": "Mg2Si", "space_group": "Fm-3m", "property": "an insulator's band gap by Slater's half-occupation idea, a semilocal stand-in for GW", "method": {"name": "the DFT-1/2 method, starting from the crystal as relaxed in r²SCAN", "program": "VASP 6.6.1; Quantum ESPRESSO 7.5 for the free atoms' tabulated potentials", "run_in": "PBEsol-1/2", "in_general": "Ferreira, Marques and Teles's method (2008) adds to PBEsol the change in an atom's potential on losing half an electron, cut off to give the widest gap. It is self-consistent, without spin–orbit coupling. Against Tran and Blaha's measured gaps (2017), ours average 0.3 eV too wide for 32 semiconductors (at worst 1.0), and too narrow for five wide-gap oxides (0.5), seven wide-gap halides (1.0), and copper(I) oxide and halides (0.9). Quantum ESPRESSO's atomic code gives that change in the potential, and VASP the levels. Our own scripts trim the change, add it to the PAW data, choose the shells and radii, and find the band edges.", "caveats": ["Its base functional and its rule for d shells were kept here partly because the alternatives overshot measured gaps further, and this crystal may have been among those compared."]}, "values": {"band_gap_in_PBEsol-1/2_in_eV": 1.37, "excess_of_the_least_direct_gap_over_the_band_gap_in_PBEsol-1/2_in_eV": 1.39}, "structure": {"cell": {"a": 6.338}, "sites": [["Mg", "8c", 0.25, 0.25, 0.25], ["Si", "4a", 0, 0, 0]], "relaxed_in": "r²SCAN", "starting_structure": "a measured one from the Crystallography Open Database"}, "notes_on_the_results": {"notes": ["Band gap in PBEsol-1/2, by VASP, on the structure that r²SCAN gave: 1.37 eV, indirect, from Γ to X. The least direct gap is 2.76 eV, at L.", "In plain PBEsol, the valence top's projection on the atoms' orbitals is 92% Si p. Half an electron was taken from Si 3p.", "The radius was scanned on a coarser k-mesh, where plain PBEsol gives a gap of 0.10 eV. With Si 3p's potential cut off at 1.86, 2.18 and 2.55 Å, the gap is 1.10, 1.35 and 1.19 eV, so 2.21 Å was taken, at the peak of a curve through those.", "With the correction, the projection is 93% Si p at the valence top, and 72% Mg s and 13% Si s at the conduction bottom. Only 17% of the bottom projects on the atoms' orbitals, so much of it lies outside their spheres, which those shares don't show.", "Band gap in r²SCAN itself, by our DFT code in the ground state: 0.44 eV, indirect, from Γ to X."]}, "run_times": {"this_calculation": ["VASP, PBEsol-1/2 ground state and band-edge search, with the coarser runs that choose the correction (3 atoms, 7×7×7 k-mesh): 31 s on 16 vCPUs (AMD EPYC)."]}}